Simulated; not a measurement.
{"step": "CH3CH2OH* → CH3CHOH* + H*", "covered_by": "CH2CHCH2*, 3 in the cell, or 2.7 a nm²", "face": "Mo(110)", "about": "Part of a network of reactions for the thermal atomic layer deposition of Mo on itself. The slab was cut from the crystal at rev-vdW-DF2's lattice (a = 3.149 Å), and is 6.7 Å thick, with its lowest 50% of atoms held. In rev-vdW-DF2's tests of this slab with Cl, CO and an adatom, a finer k-mesh than the energies' moved an energy of adsorption by up to 0.03 eV (1.5%), a wider cell (where the site was the same) by 0.02 eV (0.8%), and more held layers by 0.02 eV (0.9%), where the percentages are of those energies' mean size. ", "method": "Plane-wave PAW DFT in our DFT code. rev-vdW-DF2 made the structures and vibrations, from starts that learned potentials proposed, and r²SCAN+rVV10, optB88-vdW and RPBE are single points on those structures. optB88-vdW is close kin to rev-vdW-DF2, so their agreement shows little. RPBE has no dispersion, so it binds large fragments too weakly, to the slab and to each other. A star marks what is adsorbed. Energies are electronic, with no zero-point energy unless they say so. PET-MAD ran with D3 dispersion. The slab is Mo64, with its lowest 32 atoms held, in a cell of 1.12 nm² by 25 Å, with a dipole correction. Its k-mesh is 2×2 shifted for structures and 3×3 for energies, which are extrapolated from a Gaussian smearing of 0.2 eV. Each energy had a search for lower electronic states. rev-vdW-DF2's also tested for a magnet, and the other methods have spin only where it found one. In a bond or a structure the slab's atoms are marked (s) and the layer's (l), and z is from the slab's highest atom under the layer alone. Atoms count as bonded within 1.22 times the sum of their covalent radii plus 0.1 Å, and hollows of different stacking aren't told apart. Wavenumbers are with the slab held still, so by the reduced mass the stretch of a bond to one of its atoms is too low, by up to about half where that atom is much the lighter. The layer is held still too, so the stretch of a heavy atom's bond to one of its light atoms can be several times too low. The layer's copies are spectators, and whatever the equation names is added to them. Every structure has that same count, which stay whole on the slab but are arranged anew, and its energy is taken against the layer alone, as its own search arranged it, which needn't be the lowest way. What is added can squeeze the spectators into the rest of a small cell, which can cost more than on a wide face at this coverage. Only a metal atom that is added, bare or in a complex, may bond to spectators, and not if one of its ligands is their like. Any other bond to one counts as another species, and so as another step. Whether such a layer would form, or last at a process's temperature, isn't tested here. Each reactant and product is at its lowest found, in a cell of its own with the whole layer.", "the_layer_alone_in_rev-vdW-DF2": {"copies_by_their_bonds": {"C to 1 Mo; C to 2 Mo; C to 3 Mo; H to 1 Mo (×2)": 2, "C to 1 Mo; C to 3 Mo (×2); H to 1 Mo (×2)": 1}}, "search": "The learned potential PET-MAD began 18 scans and 40 guesses with the bonds half made, tried tops in 64 further arrangements of the spectators, and refined the lowest. DFT tried 2 of its lowest paths, and a lower one may exist. Moves between sites, of the spectators too, are taken to be faster than the step.", "known_errors": ["Against 15 barriers of small molecules on Ru, Rh, Ir and NiAl, derived from measurements (three are those of functionals that match molecular beams, one of them RPBE), the mean absolute error was 0.41 eV (46% of the mean size) in rev-vdW-DF2, 0.50 (55%) in r²SCAN+rVV10, 0.35 (39%) in optB88-vdW and 0.16 (18%) in RPBE. On average rev-vdW-DF2 put the 7 from the gas 0.56 eV (77%) too low, the 5 splittings on the surface 0.29 eV (31%) too low and the 3 recombinations 0.28 eV (22%) too high. In rev-vdW-DF2, 29 differences between them of over 0.2 eV (0.87 on average) were 58% off, and 86% had the right sign. So rev-vdW-DF2 missed our pass mark (0.2 eV and 25%, with differences under 50% off and 85% right in sign). RPBE met it. Trends between faces are barely tested. No measured case had a halogen, a precursor or a large ligand, or was on Mo or a silicide.", "That check is of clean faces. Among spectators only two values were checked, water's binding among O on Ru and CO's barrier to burning among O on Rh (with 0.44 of a layer, against the measured 0.5), and the mean absolute error was 0.18 eV (20% of the mean size) in rev-vdW-DF2, 0.33 (37%) in r²SCAN+rVV10, 0.18 (21%) in optB88-vdW and 0.27 (30%) in RPBE. These are too few for a pass.", "A lower arrangement may exist. A fragment that is no step's reactant has seldom had such a start.", "Of 161 random states and tops on covered faces, a search twice as long from another seed found one lower by over 0.1 eV for 29 (18%), by 1.12 eV at most, and only a higher one for 25. It found one for 1 of the 2 that had none.", "In 14 random cases with no spin in the narrower cells, VASP's r²SCAN+rVV10 gave the saddles' heights over their two ends within 0.008 eV of this program's on average (1.0% of their mean size), and 0.04 eV at worst."], "outcome": "The top is a saddle that was converged on DFT's forces, with a negative curvature along its mode. DFT relaxations from its two sides gave the structures before and after it. Those could stop at 0.05 eV/Å, so either may be a shelf and no true minimum.", "top_above_the_reactants_eV": {"covered": {"rev-vdW-DF2": 0.67, "r²SCAN+rVV10": 0.68, "optB88-vdW": 0.76, "RPBE": 0.84, "range": "0.17 eV, 23% of their mean size (0.09 eV without RPBE)"}, "clean": {"rev-vdW-DF2": 0.66, "r²SCAN+rVV10": 0.69, "optB88-vdW": 0.74, "RPBE": 0.78}}, "top_above_the_free_molecule_eV": {"covered": {"rev-vdW-DF2": 0.0, "r²SCAN+rVV10": -0.1, "optB88-vdW": 0.0, "RPBE": 1.06, "range": "1.16 eV, 400% of their mean size (0.10 eV without RPBE)", "signs": "differ, but only by RPBE's"}, "clean": {"rev-vdW-DF2": -0.27, "r²SCAN+rVV10": -0.38, "optB88-vdW": -0.22, "RPBE": 0.65}}, "top_above_the_products_eV": {"covered": {"rev-vdW-DF2": 0.98, "r²SCAN+rVV10": 1.08, "optB88-vdW": 1.01, "RPBE": 0.86, "range": "0.22 eV, 22% of their mean size (0.10 eV without RPBE)"}, "clean": {"rev-vdW-DF2": 1.12, "r²SCAN+rVV10": 1.24, "optB88-vdW": 1.12, "RPBE": 1.01}}, "reaction_energy_eV": {"covered": {"rev-vdW-DF2": -0.3, "r²SCAN+rVV10": -0.39, "optB88-vdW": -0.25, "RPBE": -0.02, "range": "0.37 eV, 154% of their mean size (0.14 eV without RPBE)", "signs": "too near zero to tell"}, "clean": {"rev-vdW-DF2": -0.47, "r²SCAN+rVV10": -0.54, "optB88-vdW": -0.39, "RPBE": -0.23}}, "rise_of_the_top_from_the_clean_face_eV": {"rev-vdW-DF2": 0.27, "r²SCAN+rVV10": 0.28, "optB88-vdW": 0.22, "RPBE": 0.41, "range": "0.19 eV, 64% of their mean size (0.06 eV without RPBE)", "signs": "agree"}, "rates": {"about": "By transition-state theory, at kT/h over the highest in free energy of the top and the two sides, with no tunnelling, diffusion or count of equivalent paths. Where two fragments meet, a constant is per site, and is to be multiplied by both coverages. The adsorbate's atoms vibrate harmonically on a rigid slab, with imaginary modes and those under 50 cm⁻¹ raised to that, which understates the entropy of what is loosely bound. They leave out the layer's own vibrations and the entropy of its arrangements.", "°C": [200, 300, 400], "forward": {"rev-vdW-DF2_zero_point_change_to_the_top_eV": -0.18, "rev-vdW-DF2_prefactor_over_the_top_at_300_°C_per_s": "2.6e+12", "log10_rate_constant_per_s": {"rev-vdW-DF2": [7.1, 8.1, 8.8], "r²SCAN+rVV10": [7.0, 8.0, 8.7], "optB88-vdW": [6.2, 7.4, 8.2], "RPBE": [5.3, 6.6, 7.6], "range": [1.8, 1.5, 1.2], "range_without_RPBE": [0.9, 0.7, 0.6]}}, "backward": {"rev-vdW-DF2_zero_point_change_to_the_top_eV": 0.0, "rev-vdW-DF2_prefactor_over_the_top_at_300_°C_per_s": "1.6e+13", "log10_rate_constant_per_s": {"rev-vdW-DF2": [2.7, 4.6, 5.9], "r²SCAN+rVV10": [1.6, 3.7, 5.2], "optB88-vdW": [2.3, 4.2, 5.6], "RPBE": [3.9, 5.6, 6.8], "range": [2.3, 1.9, 1.6], "range_without_RPBE": [1.1, 0.9, 0.7]}}, "from_the_gas": {"about": "Of an ideal gas that is trapped at every collision, and then either leaves or takes this step, on 15 sites a nm². It assumes a free way to where the path begins, which may be a ready hole in the layer, so the real chance may be orders of magnitude lower.", "collisions_per_site_and_s_at_10_Pa": [12000.0, 11000.0, 10000.0], "log10_chance_per_collision_if_the_way_in_is_free": {"rev-vdW-DF2": [-3.2, -3.3, -3.3], "r²SCAN+rVV10": [-2.0, -2.3, -2.5], "optB88-vdW": [-3.1, -3.2, -3.3], "RPBE": [-14.4, -12.5, -11.2], "range": [12.4, 10.2, 8.7], "range_without_RPBE": [1.2, 1.0, 0.8]}}}, "in_rev-vdW-DF2": {"apart": {"CH3CH2OH*": "O to 1 Mo", "CH3CHOH*": "C to 2 Mo; H to 1 Mo; O to 1 Mo", "H*": "H to 3 Mo"}, "along_the_path": {"before": {"eV_against_the_top_on_the_structures_mesh": -0.67, "parting_C5–H6_Å": 1.11, "bonded": "O to 1 Mo"}, "top": {"eV_against_the_top_on_the_structures_mesh": 0.0, "parting_C5–H6_Å": 1.48, "bonded": "C to 1 Mo; H to 1 Mo; O to 1 Mo"}, "after": {"eV_against_the_top_on_the_structures_mesh": -0.85, "parting_C5–H6_Å": 2.41, "bonded": "C to 1 Mo; H to 3 Mo; O to 1 Mo"}}, "at_the_top": {"bonds_to_the_slab_Å": {"C5–Mo(s)": [2.45], "H6–Mo(s)": [1.84], "O8–Mo(s)": [2.3]}, "own_bonds_Å": {"C1–H2": 1.1, "C1–H3": 1.1, "C1–H4": 1.1, "C1–C5": 1.51, "C5–H7": 1.1, "C5–O8": 1.46, "O8–H9": 0.98}, "bader_charge_e": -0.39, "bader_charges_e": {"C1": 0.02, "H2": 0.02, "H3": -0.01, "H4": 0.01, "C5": 0.21, "H6": -0.15, "H7": 0.03, "O8": -1.08, "H9": 0.56}, "work_function_eV": {"the_layer_alone": 3.64, "with_it": 3.29}, "wavenumbers_cm-1": "1068i 87 111 136 198 251 259 344 376 453 653 790 878 992 1023 1072 1200 1292 1346 1424 1433 1656 2905 2950 2973 3005 3528", "to_the_nearest_spectators_Å": ["H7–H(l) 2.15", "H9–H(l) 2.29", "O8–H(l) 2.92"], "structure_Å": "C1 0.00 0.00 3.51; H2 -0.37 1.03 3.57; H3 -0.88 -0.66 3.46; H4 0.56 -0.23 4.42; C5 0.87 -0.14 2.27; H6 -0.27 -0.11 1.33; H7 1.74 0.52 2.34; O8 1.41 -1.49 2.17; H9 0.71 -2.14 2.39; Mo(s) 0.71 0.61 -0.06; Mo(s) 1.68 -1.93 -0.08; H(l) 3.87 0.43 2.08; H(l) -1.43 -2.93 2.31; H(l) 3.81 -3.14 2.44"}}, "notes": ["In RPBE the reactant lies above the free molecule at this structure, so barriers and rates from that state mean little there."], "doubts": ["The barrier to getting through the layer from the gas has no estimate here, and may be what limits this step."], "run_times": ["a search for a fragment's layers with the learned potential PET-MAD (128 atoms): 2,305 s on 16 vCPUs (AMD EPYC).", "anneals by molecular dynamics, and relaxations with a learned potential, and not DFT (88 atoms): 115 s on one shared H100.", "relaxations with a learned potential, and not DFT (88 atoms): 1 s on one shared H100.", "rev-vdW-DF2 relaxation of a slab in our DFT code, 4 runs (88 atoms): 65 to 91 s each on 16 vCPUs (AMD EPYC).", "rev-vdW-DF2 single point on a slab in our DFT code, with a search for lower electronic states, 3 runs (88 to 97 atoms): 36 to 355 s each on 16 vCPUs (AMD EPYC).", "a search for a fragment's poses with the learned potential PET-MAD (73 atoms): 307 s on 16 vCPUs (AMD EPYC).", "a search for a step's saddles with the learned potential PET-MAD, 2 runs (73 to 97 atoms): 495 to 754 s each on 16 vCPUs (AMD EPYC, Intel Xeon).", "a search for a fragment's poses among spectators with the learned potential PET-MAD (97 atoms): 497 s on 16 vCPUs (AMD EPYC).", "rev-vdW-DF2 search for a saddle and its ends in our DFT code, with the learned potential PET-MAD choosing the steps (97 atoms): 1,032 s on 16 vCPUs (AMD EPYC).", "r²SCAN+rVV10 single point on a slab in our DFT code, with a search for lower electronic states, 2 runs (88 to 97 atoms): 230 to 394 s each on 16 vCPUs (AMD EPYC, Intel Xeon).", "optB88-vdW single point on a slab in our DFT code, with a search for lower electronic states, 2 runs (88 to 97 atoms): 41 to 130 s each on 16 vCPUs (AMD EPYC, Intel Xeon).", "RPBE single point on a slab in our DFT code, with a search for lower electronic states, 2 runs (88 to 97 atoms): 42 to 62 s each on 16 vCPUs (AMD EPYC).", "rev-vdW-DF2 force constants of an adsorbate by finite differences in our DFT code, 2 runs (97 atoms): 462 to 516 s each on 16 vCPUs (AMD EPYC)."]}